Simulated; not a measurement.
{"step": "CH3CC* → CH2CC* + H*", "face": "PtSi(011)", "about": "Part of a network of reactions for the thermal atomic layer deposition of PtSi on itself. The slab was cut from the crystal at rev-vdW-DF2's lattice (a = 5.657, b = 3.626, c = 5.967 Å), and is 8.2 Å thick, with its lowest 50% of atoms held and Si outermost. In rev-vdW-DF2 it had the lowest surface energy of 37 endings of 9 low-index faces that aren't polar, each in its smallest cell, at chemical potentials midway between those of the film's equilibria with its two neighbouring solids. In rev-vdW-DF2's tests of this slab with Cl, CO and an adatom, a finer k-mesh than the energies' moved an energy of adsorption by up to 0.02 eV (1.4%), and more held layers by 0.11 eV (9.7%), where the percentages are of those energies' mean size.", "method": "Plane-wave PAW DFT in our DFT code. rev-vdW-DF2 made the structures and vibrations, from starts that learned potentials proposed, and r²SCAN+rVV10, optB88-vdW and RPBE are single points on those structures. optB88-vdW is close kin to rev-vdW-DF2, so their agreement shows little, and RPBE has no dispersion, so it binds large fragments too weakly. A star marks what is adsorbed. Each fragment is alone in its cell on a clean face, where a film that grows is crowded and rough. Energies are electronic, with no zero-point energy unless they say so. The slab is Pt48Si48, with its lowest 48 atoms held, in a cell of 1.58 nm² by 27.5 Å, with a dipole correction. Its k-mesh is 2×2 shifted for structures and 2×2 shifted for energies, which are extrapolated from a Gaussian smearing of 0.2 eV. Each energy had a search for lower electronic states. rev-vdW-DF2's also tested for a magnet, and the other methods have spin only where it found one. Wavenumbers are with the slab held still, so by the reduced mass the stretch of a bond to one of its atoms is too low, by up to about half where that atom is much the lighter. Reactants and products are each at their lowest found, and apart, from runs that aren't among those timed here. Atoms count as bonded within 1.22 times the sum of their covalent radii plus 0.1 Å, and hollows of different stacking aren't told apart.", "search": "The learned potential PET-MAD began 18 scans and 40 guesses with the bonds half made, and refined the lowest, which it also tried at 24 other places. Another learned potential climbed from 32 copies of the lowest tops. DFT tried 1 of the lowest paths, and a lower one may exist. Moves between sites and conformers are taken to be faster than the step. One calculator jumped between all these structures, which is the likely cause of any warning on its trajectory's energy.", "known_errors": ["Against 15 barriers of small molecules on Ru, Rh, Ir and NiAl, derived from measurements (three are those of functionals that match molecular beams, one of them RPBE), the mean absolute error was 0.41 eV (46% of the mean size) in rev-vdW-DF2, 0.50 (55%) in r²SCAN+rVV10, 0.35 (39%) in optB88-vdW and 0.16 (18%) in RPBE. On average rev-vdW-DF2 put the 7 from the gas 0.56 eV (77%) too low, the 5 splittings on the surface 0.29 eV (31%) too low and the 3 recombinations 0.28 eV (22%) too high. In rev-vdW-DF2, 29 differences between them of over 0.2 eV (0.87 on average) were 58% off, and 86% had the right sign. So rev-vdW-DF2 missed our pass mark (0.2 eV and 25%, with differences under 50% off and 85% right in sign). RPBE met it. Trends between faces are barely tested. No measured case had a halogen, a precursor or a large ligand, or was on Mo or a silicide.", "A random 162 steps were searched again on PET-MAD alone, about three times as hard and from another seed. In rev-vdW-DF2 its top was over 0.1 eV lower (about 14% of a typical barrier) in 24, and that much higher in 11. Only 10 of the lower ones were converged saddles that lead to the products, and those were at most 0.5 eV lower.", "As a test of the program alone, VASP made r²SCAN+rVV10 single points on the same structures for 1099 steps of smaller fragments without spin. Its barriers differed from our DFT code's by a mean 0.004 eV (0.6% of their mean size), and by at most 0.03."], "outcome": "The top is a saddle that was converged on DFT's forces, with a negative curvature along its mode. DFT relaxations from its two sides gave the structures before and after it. Those could stop at 0.05 eV/Å, so either may be a shelf and no true minimum.", "top_above_the_reactants_eV": {"rev-vdW-DF2": 1.23, "r²SCAN+rVV10": 1.26, "optB88-vdW": 1.25, "RPBE": 1.41, "range": "0.18 eV, 14% of their mean size (0.03 eV without RPBE)"}, "reaction_energy_eV": {"rev-vdW-DF2": -0.28, "r²SCAN+rVV10": -0.5, "optB88-vdW": -0.24, "RPBE": -0.01, "range": "0.49 eV, 190% of their mean size (0.26 eV without RPBE)", "signs": "too near zero to tell"}, "rates": {"about": "By transition-state theory, at kT/h over the highest in free energy of the top and the two sides, with no tunnelling, diffusion or count of equivalent paths. Where two fragments meet, a constant is per site, and is to be multiplied by both coverages. The adsorbate's atoms vibrate harmonically on a rigid slab, with imaginary modes and those under 50 cm⁻¹ raised to that, which understates the entropy of what is loosely bound.", "°C": [200, 300, 400], "forward": {"rev-vdW-DF2_zero_point_change_to_the_top_eV": -0.18, "rev-vdW-DF2_prefactor_over_the_top_at_300_°C_per_s": "5.8e+11", "log10_rate_constant_per_s": {"rev-vdW-DF2": [0.5, 2.5, 3.9], "r²SCAN+rVV10": [0.3, 2.3, 3.8], "optB88-vdW": [0.4, 2.4, 3.8], "RPBE": [-1.3, 1.0, 2.6], "range": [1.8, 1.5, 1.3], "range_without_RPBE": [0.2, 0.2, 0.1]}}, "backward": {"rev-vdW-DF2_zero_point_change_to_the_top_eV": -0.1, "rev-vdW-DF2_prefactor_over_the_top_at_300_°C_per_s": "2.8e+13", "log10_rate_constant_per_s": {"rev-vdW-DF2": [-1.7, 1.0, 2.9], "r²SCAN+rVV10": [-4.4, -1.2, 1.1], "optB88-vdW": [-1.4, 1.2, 3.1], "RPBE": [-0.7, 1.9, 3.6], "range": [3.7, 3.1, 2.5], "range_without_RPBE": [3.0, 2.4, 2.0]}}}, "in_rev-vdW-DF2": {"apart": {"CH3CC*": "C to 1 Si", "CH2CC*": "C to 1 Si (×2)", "H*": "H to 1 Si"}, "along_the_path": {"before": {"eV_against_the_top_on_the_structures_mesh": -1.22, "parting_C3–H4_Å": 1.1, "bonded": "C to 1 Si"}, "top": {"eV_against_the_top_on_the_structures_mesh": 0.0, "parting_C3–H4_Å": 1.83, "bonded": "C to 1 Si; H to 1 Si"}, "after": {"eV_against_the_top_on_the_structures_mesh": -0.58, "parting_C3–H4_Å": 4.27, "bonded": "C to 1 Pt and 1 Si; H to 1 Si"}}, "at_the_top": {"bonds_to_the_slab_Å": {"C1–Si(s)": [1.79], "H4–Si(s)": [1.59]}, "own_bonds_Å": {"C1–C2": 1.25, "C2–C3": 1.36, "C3–H5": 1.09, "C3–H6": 1.09}, "bader_charge_e": -1.23, "bader_charges_e": {"C1": -0.67, "C2": -0.29, "C3": 0.01, "H4": -0.43, "H5": 0.08, "H6": 0.08}, "work_function_eV": {"clean": 5.07, "with_it": 4.85}, "largest_move_of_a_slab_atom_Å": 0.08, "wavenumbers_cm-1": "369i 55 132 147 332 360 392 495 552 768 796 986 1146 1349 1404 1977 3032 3113", "structure_Å": "C1 0.00 0.00 1.65; C2 -0.26 -0.93 2.45; C3 -0.53 -2.11 3.08; H4 -0.61 -3.06 1.52; H5 -1.55 -2.33 3.42; H6 0.27 -2.70 3.52; Si(s) 0.43 0.27 -0.06; Si(s) -0.76 -3.15 -0.06"}}, "run_times": ["a search for a fragment's poses with the learned potential PET-MAD (102 atoms): 591 s on 16 vCPUs (AMD EPYC).", "a search for a step's saddles with the learned potential PET-MAD (102 atoms): 1,615 s on 16 vCPUs (Intel Xeon).", "rev-vdW-DF2 search for a saddle and its ends in our DFT code, with the learned potential PET-MAD choosing the steps (102 atoms): 2,604 s on 16 vCPUs (Intel Xeon).", "rev-vdW-DF2 relaxation of a slab in our DFT code (96 atoms): 43 s on 16 vCPUs (AMD EPYC).", "rev-vdW-DF2 single point on a slab in our DFT code, with a search for lower electronic states, 3 runs (96 to 102 atoms): 36 to 1,209 s each on 16 vCPUs (AMD EPYC, Intel Xeon).", "r²SCAN+rVV10 single point on a slab in our DFT code, with a search for lower electronic states, 2 runs (96 to 102 atoms): 139 to 180 s each on 16 vCPUs (AMD EPYC).", "optB88-vdW single point on a slab in our DFT code, with a search for lower electronic states, 2 runs (96 to 102 atoms): 39 to 182 s each on 16 vCPUs (AMD EPYC, Intel Xeon).", "RPBE single point on a slab in our DFT code, with a search for lower electronic states, 2 runs (96 to 102 atoms): 25 to 34 s each on 16 vCPUs (AMD EPYC).", "searches for saddles and their ends with a learned potential, and not DFT (102 atoms): 29 s on one shared H100.", "rev-vdW-DF2 force constants of an adsorbate by finite differences in our DFT code (102 atoms): 1,327 s on 16 vCPUs (Intel Xeon)."]}